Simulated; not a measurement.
{"fragment": "CoH(PF3)4", "formula": "CoP4HF12", "covered_by": "N(CH3)2*, 4 in the cell, or 2.6 a nm²", "face": "CoSi(100)", "about": "Part of a network of reactions for the thermal atomic layer deposition of CoSi on itself. The slab was cut from the crystal at rev-vdW-DF2's lattice (a = 4.419 Å), and is 7.5 Å thick, with its lowest 50% of atoms held and Co and Si outermost. In rev-vdW-DF2 it had the lowest surface energy, by only 1 to 3%, of 29 endings of 6 low-index faces that aren't polar, each in its smallest cell, at chemical potentials midway between those of the film's equilibria with its two neighbouring solids. In rev-vdW-DF2's tests of this slab with Cl, CO and an adatom, a finer k-mesh than the energies' moved an energy of adsorption by up to 0.008 eV (0.5%), a wider cell (where the site was the same) by 0.005 eV (0.3%), and more held layers by 0.01 eV (0.7%), where the percentages are of those energies' mean size. The clean slab has no moment in rev-vdW-DF2, but r²SCAN+rVV10 has a magnetic state that is 20 meV an atom lower, which isn't used.", "method": "Plane-wave PAW DFT in our DFT code. rev-vdW-DF2 made the structures and vibrations, from starts that learned potentials proposed, and r²SCAN+rVV10, optB88-vdW and RPBE are single points on those structures. optB88-vdW is close kin to rev-vdW-DF2, so their agreement shows little. RPBE has no dispersion, so it binds large fragments too weakly, to the slab and to each other. A star marks what is adsorbed. Energies are electronic, with no zero-point energy unless they say so. PET-MAD ran with D3 dispersion. The slab is Co64Si64, with its lowest 64 atoms held, in a cell of 1.56 nm² by 30 Å, with a dipole correction. Its k-mesh is 2×2 shifted for structures and 2×2 shifted for energies, which are extrapolated from a Gaussian smearing of 0.2 eV. Each energy had a search for lower electronic states. rev-vdW-DF2's also tested for a magnet, and the other methods have spin only where it found one. In a bond or a structure the slab's atoms are marked (s) and the layer's (l), and z is from the slab's highest atom under the layer alone. Atoms count as bonded within 1.22 times the sum of their covalent radii plus 0.1 Å, and hollows of different stacking aren't told apart. Wavenumbers are with the slab held still, so by the reduced mass the stretch of a bond to one of its atoms is too low, by up to about half where that atom is much the lighter. The layer is held still too, so the stretch of a heavy atom's bond to one of its light atoms can be several times too low. The layer's copies are spectators, and whatever the equation names is added to them. Every structure has that same count, which stay whole on the slab but are arranged anew, and its energy is taken against the layer alone, as its own search arranged it, which needn't be the lowest way. What is added can squeeze the spectators into the rest of a small cell, which can cost more than on a wide face at this coverage. Only a metal atom that is added, bare or in a complex, may bond to spectators, and not if one of its ligands is their like. Any other bond to one counts as another species, and so as another step. Whether such a layer would form, or last at a process's temperature, isn't tested here.", "the_layer_alone_in_rev-vdW-DF2": {"copies_by_their_bonds": {"N to 1 Co and 1 Si": 4}}, "known_errors": ["Against 9 binding energies of H, O and small molecules on Ru, Rh and Ir, derived from measurements, the mean absolute error was 0.33 eV (29% of the mean size) in rev-vdW-DF2, 0.49 (43%) in r²SCAN+rVV10, 0.33 (29%) in optB88-vdW and 0.29 (25%) in RPBE. In rev-vdW-DF2, all of them were too strong. RPBE's error is mostly that of NH₃ and two alkanes, which it binds too weakly or not at all. In rev-vdW-DF2, 7 differences between them of over 0.2 eV (0.61 on average) were 25% off, and 100% had the right sign. So rev-vdW-DF2 missed our pass mark (0.2 eV and 25%, with differences under 50% off and 85% right in sign). Trends between faces are barely tested. No measured case had a halogen, a precursor or a large ligand, or was on Mo or a compound.", "In all 26 whole reactions that were checked against tabulated enthalpies (of metal halides, carbonyls and RuO₄), all four methods put the way from the gaseous precursor to the film too far uphill, by a mean 1.6 to 1.9 eV a molecule (47% to 57% of the mean size). Their spread doesn't show this error, and how it's shared among the steps is unknown.", "That check is of clean faces. Among spectators only two values were checked, water's binding among O on Ru and CO's barrier to burning among O on Rh (with 0.44 of a layer, against the measured 0.5), and the mean absolute error was 0.18 eV (20% of the mean size) in rev-vdW-DF2, 0.33 (37%) in r²SCAN+rVV10, 0.18 (21%) in optB88-vdW and 0.27 (30%) in RPBE. These are too few for a pass.", "A lower arrangement may exist. A fragment that is no step's reactant has seldom had such a start.", "Of 161 random states and tops on covered faces, a search twice as long from another seed found one lower by over 0.1 eV for 29 (18%), by 1.12 eV at most, and only a higher one for 25. It found one for 1 of the 2 that had none.", "In 14 random cases with no spin in the narrower cells, VASP's r²SCAN+rVV10 gave the saddles' heights over their two ends within 0.008 eV of this program's on average (1.0% of their mean size), and 0.04 eV at worst."], "search": "The learned potential PET-MAD relaxed 56 starts, and then 32 changes to the lowest. The starts brought the free molecule down onto the layer or into a hole in it, or took its poses from the clean face, so a lower form may lie behind a barrier. Some were set aside, as it broke up (15 starts). Another learned potential relaxed the lowest again. DFT relaxed 5 of the proposed structures.", "reaction": "CoH(PF3)4(g) → CoH(PF3)4*", "its_energy_eV": {"covered": {"rev-vdW-DF2": -0.5, "r²SCAN+rVV10": -0.62, "optB88-vdW": -0.76, "RPBE": 0.3, "range": "1.06 eV, 194% of their mean size (0.26 eV without RPBE)", "signs": "differ, but only by RPBE's"}, "clean": {"rev-vdW-DF2": -0.72, "r²SCAN+rVV10": -0.84, "optB88-vdW": -0.95, "RPBE": 0.58}}, "rise_from_the_clean_face_eV": {"rev-vdW-DF2": 0.21, "r²SCAN+rVV10": 0.21, "optB88-vdW": 0.19, "RPBE": -0.28, "range": "0.49 eV, 220% of their mean size (0.02 eV without RPBE)", "signs": "differ, but only by RPBE's"}, "in_rev-vdW-DF2": {"bonded": "it lies clear of the slab", "bonded_on_the_clean_face": "no bond to the slab", "bonds_to_the_slab_Å": "none, and the nearest contact is 3.15 Å", "own_bonds_Å": {"Co1–P3": 2.06, "F2–P3": 1.58, "P3–F4": 1.58, "P3–F5": 1.58, "Co1–P7": 2.06, "F6–P7": 1.58, "P7–F8": 1.58, "P7–F9": 1.58, "Co1–P11": 2.08, "F10–P11": 1.57, "P11–F12": 1.57, "P11–F13": 1.57, "Co1–P15": 2.07, "F14–P15": 1.58, "P15–F16": 1.58, "P15–F17": 1.58, "Co1–H18": 1.49}, "bader_charge_e": -0.08, "bader_charges_e": {"Co1": 0.01, "F2": -0.79, "P3": 2.39, "F4": -0.79, "F5": -0.79, "F6": -0.8, "P7": 2.38, "F8": -0.79, "F9": -0.79, "F10": -0.79, "P11": 2.41, "F12": -0.8, "F13": -0.8, "F14": -0.8, "P15": 2.39, "F16": -0.81, "F17": -0.8}, "work_function_eV": {"the_layer_alone": 3.68, "with_it": 3.78}, "wavenumbers_cm-1": "7 14 21 23 26 28 33 37 41 44 52 55 70 74 75 176 181 183 205 211 213 216 222 225 326 330 335 339 349 351 355 356 388 389 401 487 491 503 509 623 648 799 805 810 816 820 822 836 840 848 856 863 899 1994", "to_the_nearest_spectators_Å": ["F12–H(l) 2.63", "F12–H(l) 2.64", "F16–H(l) 2.67"], "structure_Å": "Co1 0.00 0.00 5.75; F2 1.23 2.34 7.45; P3 1.24 0.78 7.20; F4 2.81 0.58 7.14; F5 1.02 0.34 8.70; F6 -0.78 -3.09 5.67; P7 -1.13 -1.65 6.25; F8 -1.27 -2.05 7.77; F9 -2.67 -1.65 5.90; F10 2.31 -2.05 5.15; P11 1.44 -0.89 4.55; F12 1.01 -1.60 3.22; F13 2.60 0.00 3.97; F14 -0.57 2.88 4.60; P15 -0.84 1.33 4.41; F16 -0.53 1.24 2.87; F17 -2.41 1.41 4.32; H18 -1.00 0.65 6.64; H(l) -1.21 -1.60 1.81; H(l) 0.64 -4.20 2.93; H(l) 1.31 2.78 1.69"}, "doubts": ["Some of these results are doubtful; see the notes after them."], "notes_on_the_results": {"doubts": ["On PET-MAD 15 of 56 starts of CoH(PF3)4* broke up, so it may split where it reaches the slab, as most of those starts put it in a ready hole in the layer. Its state is only the lowest that stayed whole."]}, "run_times": ["a search for a fragment's layers with the learned potential PET-MAD (218 atoms): 4,322 s on 16 vCPUs (AMD EPYC).", "anneals by molecular dynamics, and relaxations with a learned potential, and not DFT (164 atoms): 59 s on one shared H100.", "relaxations with a learned potential, and not DFT, 2 runs (164 to 182 atoms): 1 to 3 s each on one shared H100.", "rev-vdW-DF2 relaxation of a slab in our DFT code, 9 runs (164 to 182 atoms): 173 to 3,239 s each on 16 vCPUs (AMD EPYC, Intel Xeon).", "rev-vdW-DF2 single point on a slab in our DFT code, with a search for lower electronic states, 4 runs (164 to 182 atoms): 114 to 1,365 s each on 16 vCPUs (AMD EPYC, Intel Xeon).", "a search for a fragment's poses with the learned potential PET-MAD (146 atoms): 1,573 s on 16 vCPUs (AMD EPYC).", "a search for a fragment's poses among spectators with the learned potential PET-MAD (182 atoms): 1,096 s on 16 vCPUs (AMD EPYC).", "r²SCAN+rVV10 single point on a slab in our DFT code, with a search for lower electronic states, 2 runs (164 to 182 atoms): 299 to 650 s each on 16 vCPUs (AMD EPYC, Intel Xeon).", "optB88-vdW single point on a slab in our DFT code, with a search for lower electronic states, 2 runs (164 to 182 atoms): 113 to 124 s each on 16 vCPUs (Intel Xeon).", "RPBE single point on a slab in our DFT code, with a search for lower electronic states, 2 runs (164 to 182 atoms): 48 to 169 s each on 16 vCPUs (AMD EPYC).", "rev-vdW-DF2 force constants of an adsorbate by finite differences in our DFT code, 3 runs (182 atoms): 1,214 to 4,194 s each on 16 vCPUs (AMD EPYC, Intel Xeon)."]}